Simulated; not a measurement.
{"title": "Selective deposition: binding and first reactions of Ru(EtCp)₂ [bis(ethylcyclopentadienyl)ruthenium] on bare amorphous HfO₂", "notation": "A star marks what is bound to the surface. EtCp is ethylcyclopentadienyl.", "series": [{"series": "Selective deposition: Ru(EtCp)₂ [bis(ethylcyclopentadienyl)ruthenium] on each surface", "what_changes": "the surface"}, {"series": "Selective deposition: each precursor on bare amorphous HfO₂", "what_changes": "the precursor"}], "method": {"slab": "The slab was cut from a glass that the learned potential PET-MAD-S 1.6 quenched from the melt, and that r²SCAN+rVV10 relaxed to zero stress. Its lower part is held, and carries three split water molecules. That potential placed the water, and annealed the slab, and r²SCAN+rVV10 then chose among several forms. For this record DFT relaxed all but the 49 held atoms of the slab's 93 (Hf₂₈H₆O₅₉), in a periodic cell of 11.05 by 10.82 Å at 92° (1.19 nm²) that is 32.5 Å high.", "dft": "Plane-wave PAW DFT, with a cutoff of 540 eV (around which the plane waves fade out), the Γ point alone, Gaussian smearing of 0.01 eV and a dipole correction. Each gas is one molecule in a box, at the same cutoff. Structures were converged on r²SCAN+rVV10's own forces, to 0.03 eV/Å unless a doubt says otherwise, by our optimiser, in which a learned potential only chooses the next point. Each energy is then a single point with a search for lower electronic states, magnetic ones included. The values in HSE06-D3(BJ), optB88-vdW, rev-vdW-DF2 and ωB97M-V are such single points on r²SCAN+rVV10's structures, and not those methods' own minima or saddles.", "search_for_poses": "Poses of the whole molecule were proposed by the learned potential PET-MAD-S 1.6.0 and another learned potential, from 240 starts and by brief heating. DFT relaxed 7 of the lowest. The bound state is the lowest that stayed whole, of those and of the reactions' own starts, and a lower one may exist.", "search_for_reactions": "The sorts of reaction were chosen by rule, from the molecule's groups and the face's sites. Each was searched with the potential PET-MAD (PET-MAD-S 1.6, learned from r²SCAN without spin), with D3(BJ) added, from many docked starts at a few sites of each kind and from the lowest poses, by climbing from half-made bonds and by driving them. A second search with a learned potential proposed further paths. DFT followed the likeliest paths of the likeliest sorts, going by their tops and by how firmly their products are held. A product is its own path's, and a lower one may lie at another site. A saddle has a negative curvature in DFT, and was followed down on both sides. No barrier was searched for between the gas, the bound state and a path's own start. A lower path, or another reaction altogether, may exist.", "warnings": "The optimiser's points go through the program's interface for dynamics, which can warn of a trajectory's energy whenever the search jumps to an unrelated structure. A real change of electronic state at a given structure shows against its single point, and is then listed as a doubt.", "states": "All of these are r²SCAN+rVV10's, unless a key names another method. An atom's number is its place in the cell, and a bonded neighbour is any atom within about 1.3 times the sum of the covalent radii, which at a saddle can be a mere contact. Energies count from the surface before the step, with any arriving gas far away. An imaginary wavenumber is from DFT's curvature along a direction that the optimiser's model gave, so its size is a lower limit. A slab's gap and edges are those of the whole thin slab at its k-points, surface states and underside included, so they aren't the material's own. Where a molecule has no bound empty level, its LUMO is a state of its box. The dipole is the whole cell's, and is positive where its positive end is on top. Lists of vibrations hold the other atoms still, and so can give a smaller imaginary one. Positions are those of the molecule and the atoms that hold it, with the vacuum along +z."}, "known_errors": ["This method's transition states missed our check against measurements: r²SCAN+rVV10 put 18 of 19, mostly of small molecules on silicon and metals, lower against the gas than experiments do, and was off by 0.38 eV on average (76% of their mean size, or 3.7 decades in a rate at 250 °C), and rev-vdW-DF2 by 0.30 eV (59%). A second check judged r²SCAN+rVV10's mean errors by pass marks that we fixed beforehand. Its measurements are mostly of small molecules, and its desorptions mostly of weakly bound ones, near 200 K. The 55 free-energy barriers to desorption from metals were 22% off, mostly too high, which passes, but is no better than guessing one value for all (rev-vdW-DF2 was 30% off, mostly too low, and misses). Without Au and Ag r²SCAN+rVV10's error is 32%, which would miss. The 31 on bare oxides and graphite were 18% off, which passes (rev-vdW-DF2 was 29% off, and misses). The 20 prefactors of desorption were 1.5 decades off, mostly too high, which only just passes, but is no better than guessing one value for all. The 16 free-energy barriers to a first reaction on metals were 26% off, mostly too low, which misses (rev-vdW-DF2 was 26% off, mostly too low, and misses). The 14 free-energy barriers to a layer's decomposition on metals were 51% off, mostly too high, which misses, and is no better than guessing one value for all (rev-vdW-DF2 was 50% off, and misses). The worst was four times too high, in a perfect layer that left its fragments no free site, and 3 more layers gave no value. The 10 chances that a precursor reacts at a collision were 4.2 decades off, too high in 8, which misses, and is no better than guessing one value for all (rev-vdW-DF2 was 4.0 decades off, too high in 8, and misses). About half of those references are our estimates from the dose that saturates a face, whereas the calculation is for its best site. The 12 chances that H₂ or CH₄ reacts at a collision with a metal were 1.6 decades off, too high in 12, which passes (rev-vdW-DF2 was 1.0 decades off, too high in 10, and passes). The 43 full layers' densities were 27% off, which misses. On metals the outcome was right for 42 of 43 molecules that react on heating, and 18 of 27 that leave whole, which misses. Another 5 of its slowest cases hadn't ended. No rate was checked for a precursor of Mo, Ru or Hf, on a native oxide, or for any precursor on a layer.", "In r²SCAN+rVV10, 39 bound states moved by 0.02 eV on average (1% of the binding), and by 0.2 eV at most. The tops of 34 fastest reactions moved by 0.11 eV (11% of the barrier): four were lower by 0.1 to 0.5 eV, and three were higher, the worst by 0.8 and 1.2 eV. Once a slower reaction's top fell by 0.5 eV, which made it the fastest. Both searches share their potentials and their rules for sites, so they can miss the same path.", "Outside the rates, energies are electronic ones, extrapolated to no smearing, with no zero-point, thermal or entropy terms and no spin–orbit coupling. They hold for this slab and coverage, and the slab's size wasn't varied for this case.", "The face is one ideal slab, without steps, defects or impurities other than any that its description names, and it carries one such molecule in each cell.", "These are calculated steps on ideal slabs, and no forecast of whether or where a film grows, even where the methods agree. A rule that we built on such steps called 22 of 50 published cases of selective deposition rightly (44%), where always saying “no selectivity” gets 25."], "doubts": ["This is one patch of 1.2 nm² of one glass, whose sites differ from each other and from other patches'.", "Some of these results are doubtful; see the notes after them."], "binding": {"value": {"quantity": "adsorption energy, which is negative where it binds. With its sign turned it's the barrier to desorption, if none lies in the way of adsorption", "eV": {"r²SCAN+rVV10": -1.51, "HSE06-D3(BJ)": -1.67, "optB88-vdW": -1.5, "rev-vdW-DF2": -1.23, "ωB97M-V": -1.56}, "agreement": "The slab's 5 methods with dispersion agree on the sign, and span 0.44 eV, or 29% of r²SCAN+rVV10's value."}, "relaxed_poses_above_the_lowest_in_r²SCAN+rVV10_eV": "0.00, 0.04, 0.07, 0.19, 0.19, 1.18, 1.63. These are the relaxations' own energies, before any search for a lower magnetic state.", "held_by": "2 bonds between its C and the face's Hf", "shortest_distances_Å": {"its C to the face's Hf": 2.6}, "states": {"the surface alone": {"bonded_neighbours_Å": {"Hf84": "O68 2.01, O83 2.01, O54 2.02, O81 2.06, O78 2.22"}, "bader_charges_e": {"Hf84": 2.67}, "gap_eV": {"r²SCAN+rVV10": 4.29, "HSE06-D3(BJ)": 5.35}, "band_edges_from_the_vacuum_eV": {"r²SCAN+rVV10": {"highest_filled": -7.09, "lowest_empty": -2.8}, "HSE06-D3(BJ)": {"highest_filled": -7.79, "lowest_empty": -2.43}}, "dipole_e_Å": -0.37}, "the free molecule": {"bonded_neighbours_Å": {"Ru94": "10 C at 2.18 to 2.19", "C99": "H108 1.08, C100 1.43, C96 1.43, Ru94 2.18", "C100": "H109 1.08, C101 1.43, C99 1.43, Ru94 2.18"}, "bader_charges_e": {"Ru94": 0.66, "C99": -0.12, "C100": -0.11}, "homo_lumo_gap_eV": {"r²SCAN+rVV10": 4.27, "HSE06-D3(BJ)": 5.01}}, "the bound molecule": {"bonded_neighbours_Å": {"Hf84": "O68 2.01, O81 2.05, O83 2.10, O54 2.10, O78 2.23, C99 2.60, C100 2.72", "Ru94": "10 C at 2.15 to 2.20", "C99": "H108 1.08, C96 1.44, C100 1.46, Ru94 2.15, Hf84 2.60", "C100": "H109 1.09, C101 1.43, C99 1.46, Ru94 2.15, Hf84 2.72"}, "bader_charges_e": {"Hf84": 2.67, "Ru94": 0.69, "C99": -0.28, "C100": -0.27, "sum over the atoms from the gas": 0.08}, "gap_eV": {"r²SCAN+rVV10": 3.27, "HSE06-D3(BJ)": 4.4}, "dipole_e_Å": 0.25}}, "vibrations": {"method": "r²SCAN+rVV10, harmonic, with imaginary wavenumbers written as negative", "moving_atoms": "C14H18ORu", "zero_point_energy_less_the_reactants_eV": 0.01, "wavenumbers_per_cm": [3249, 3233, 3228, 3222, 3214, 3206, 3172, 3122, 3110, 3107, 3098, 3093, 3043, 3033, 3025, 3022, 2985, 2941, 1503, 1497, 1492, 1488, 1483, 1474, 1466, 1440, 1419, 1406, 1404, 1396, 1391, 1381, 1371, 1362, 1334, 1314, 1284, 1272, 1246, 1238, 1220, 1190, 1086, 1084, 1079, 1075, 1070, 1065, 1056, 1049, 1033, 1011, 991, 986, 942, 918, 905, 897, 886, 865, 859, 852, 843, 828, 822, 820, 782, 778, 648, 642, 622, 614, 596, 582, 562, 527, 508, 457, 438, 418, 399, 392, 379, 348, 279, 265, 258, 240, 224, 190, 182, 134, 103, 81, 76, 72, 57, 52, 39, 23, 22, 13]}, "positions_Å": "O54 0.81 -4.00 13.94; O68 3.35 -2.69 14.28; O78 1.18 -5.88 15.82; O81 3.68 -5.54 15.42; O83 1.28 -2.26 15.88; Hf84 2.32 -4.01 15.40; Ru94 3.21 -3.54 19.86; C95 4.27 -5.08 18.70; C96 2.86 -5.30 18.59; C97 2.12 -6.55 18.91; C98 2.72 -7.35 20.06; C99 2.30 -4.11 18.00; C100 3.38 -3.16 17.75; C101 4.59 -3.79 18.19; H102 4.98 -5.80 19.09; H103 1.08 -6.31 19.10; H104 2.12 -7.19 18.01; H105 3.72 -7.70 19.79; H106 2.11 -8.23 20.28; H107 2.79 -6.74 20.96; H108 1.24 -3.91 17.87; H109 3.29 -2.13 17.41; H110 5.58 -3.36 18.13; C111 3.20 -1.67 20.96; C112 1.89 -2.24 21.01; C113 0.62 -1.62 20.52; C114 0.77 -0.77 19.26; C115 2.01 -3.51 21.67; C116 3.38 -3.71 22.02; C117 4.12 -2.57 21.58; H118 3.46 -0.73 20.50; H119 -0.11 -2.42 20.34; H120 0.21 -1.01 21.33; H121 1.12 -1.36 18.41; H122 1.48 0.04 19.41; H123 -0.19 -0.32 18.99; H124 1.20 -4.19 21.87; H125 3.79 -4.57 22.53; H126 5.18 -2.42 21.69"}, "reactions": [{"sort": "scission of its Ru–EtCp bond", "equation": "Ru(EtCp)₂ → Ru(EtCp)* + EtCp*", "reacting_bonds": {"where_the_path's_search_began": "with the molecule's Ru brought to an O atom bonded to two Hf, and its C to a Hf atom bonded to five O", "bonds_to_form": ["Ru94–O82", "C95–Hf84"], "bonds_to_break": ["Ru94–C95", "Ru94–C96", "Ru94–C99", "Ru94–C100", "Ru94–C101"]}, "outcome": "One saddle was found on the path. DFT relaxed another start to a lower form of the product than the path's end, and that gives the reaction energy. No way to it was joined.", "doubts": ["Some of these results are doubtful; see the notes after them."], "values": [{"quantity": "barrier, from the bound molecule to the highest saddle", "eV": {"r²SCAN+rVV10": 2.43, "HSE06-D3(BJ)": 2.51, "optB88-vdW": 2.34, "rev-vdW-DF2": 2.44, "ωB97M-V": 2.65}, "agreement": "The slab's 5 methods with dispersion span 0.31 eV, or 13% of r²SCAN+rVV10's value."}, {"quantity": "energy of the highest saddle, from the reactants apart", "eV": {"r²SCAN+rVV10": 0.92, "HSE06-D3(BJ)": 0.84, "optB88-vdW": 0.84, "rev-vdW-DF2": 1.21, "ωB97M-V": 1.08}, "agreement": "The slab's 5 methods with dispersion agree on the sign, and span 0.37 eV, or 40% of r²SCAN+rVV10's value."}, {"quantity": "reaction energy with all the products on the surface, from the reactants apart", "eV": {"r²SCAN+rVV10": -1.19, "HSE06-D3(BJ)": -1.46, "optB88-vdW": -1.13, "rev-vdW-DF2": -0.68, "ωB97M-V": -1.3}, "agreement": "The slab's 5 methods with dispersion agree on the sign, and span 0.78 eV, or 66% of r²SCAN+rVV10's value."}], "states": [{"state": "the path's start", "is": "a minimum", "energy_eV": -1.38, "lengths_Å": {"Ru94–O82": 5.05, "C95–Hf84": 2.93, "Ru94–C95": 2.18, "Ru94–C96": 2.21, "Ru94–C99": 2.18, "Ru94–C100": 2.15, "Ru94–C101": 2.16}, "bonded_neighbours_Å": {"O82": "Hf64 2.00, Hf74 2.01", "Hf84": "O68 2.02, O81 2.04, O54 2.08, O83 2.09, O78 2.24, C101 2.60", "Ru94": "10 C at 2.15 to 2.21", "C95": "H102 1.08, C96 1.43, C101 1.45, Ru94 2.18", "C96": "C95 1.43, C99 1.43, C97 1.50, Ru94 2.21", "C99": "H108 1.08, C100 1.43, C96 1.43, Ru94 2.18", "C100": "H109 1.08, C99 1.43, C101 1.44, Ru94 2.15", "C101": "H110 1.08, C100 1.44, C95 1.45, Ru94 2.16, Hf84 2.60"}, "bader_charges_e": {"O82": -1.28, "Hf84": 2.67, "Ru94": 0.69, "C95": -0.21, "C96": -0.08, "C99": -0.12, "C100": -0.1, "C101": -0.29, "sum over the atoms from the gas": 0.08}, "gap_eV": {"r²SCAN+rVV10": 3.26, "HSE06-D3(BJ)": 4.38}, "dipole_e_Å": 0.27, "other_bonds_since_the_reactants": "Hf84–C101 formed"}, {"state": "the saddle", "is": "a saddle", "energy_eV": 0.92, "lengths_Å": {"Ru94–O82": 3.02, "C95–Hf84": 2.63, "Ru94–C95": 2.18, "Ru94–C96": 2.79, "Ru94–C99": 3.34, "Ru94–C100": 3.17, "Ru94–C101": 2.38}, "angles_deg": {"C95–Ru94–O82": 69, "C96–Ru94–O82": 85, "C99–Ru94–O82": 108, "C100–Ru94–O82": 115, "C101–Ru94–O82": 97, "Ru94–C95–Hf84": 126}, "imaginary_wavenumber_per_cm": 97, "bonded_neighbours_Å": {"O82": "Hf74 2.02, Hf64 2.03", "Hf84": "O68 2.02, O81 2.03, O54 2.13, O83 2.13, O78 2.23, C101 2.54, C95 2.63", "Ru94": "C111 2.08, C116 2.09, C117 2.09, C112 2.11, C115 2.13, C95 2.18, C101 2.38", "C95": "H102 1.10, C96 1.42, C101 1.47, Ru94 2.18, Hf84 2.63", "C96": "C95 1.42, C99 1.43, C97 1.50", "C99": "H108 1.08, C100 1.38, C96 1.43", "C100": "H109 1.08, C99 1.38, C101 1.43", "C101": "H110 1.09, C100 1.43, C95 1.47, Ru94 2.38, Hf84 2.54"}, "bader_charges_e": {"O82": -1.3, "Hf84": 2.66, "Ru94": 0.72, "C95": -0.38, "C96": -0.05, "C99": -0.05, "C100": -0.03, "C101": -0.32, "sum over the atoms from the gas": 0.11}, "gap_eV": {"r²SCAN+rVV10": 1.9, "HSE06-D3(BJ)": 2.94}, "dipole_e_Å": 0.41}, {"state": "the path's end", "is": "a minimum", "energy_eV": -0.28, "lengths_Å": {"Ru94–O82": 2.16, "C95–Hf84": 2.58, "Ru94–C95": 2.77, "Ru94–C96": 4.02, "Ru94–C99": 4.89, "Ru94–C100": 4.51, "Ru94–C101": 3.2}, "bonded_neighbours_Å": {"O82": "Hf74 2.07, Hf64 2.08, Ru94 2.16", "Hf84": "O81 1.99, O68 2.07, O54 2.19, O78 2.23, O83 2.27, C101 2.36, C95 2.58", "Ru94": "C116 2.08, C115 2.10, C117 2.11, C112 2.12, C111 2.13, O82 2.16, O83 2.26", "C95": "H102 1.09, C96 1.41, C101 1.45, Hf84 2.58", "C96": "C95 1.41, C99 1.41, C97 1.49", "C99": "H108 1.08, C100 1.40, C96 1.41", "C100": "H109 1.08, C99 1.40, C101 1.42", "C101": "H110 1.09, C100 1.42, C95 1.45, Hf84 2.36"}, "bader_charges_e": {"O82": -1.29, "Hf84": 2.62, "Ru94": 0.85, "C95": -0.28, "C96": -0.03, "C99": -0.08, "C100": -0.05, "C101": -0.29, "sum over the atoms from the gas": 0.08}, "gap_eV": {"r²SCAN+rVV10": 2.44, "HSE06-D3(BJ)": 3.49}, "dipole_e_Å": -0.04, "other_bonds_since_the_reactants": "O83–Ru94 and Hf84–C101 formed"}, {"state": "the products together on the surface", "bonded_neighbours_Å": {"O82": "Ru94 2.02, Hf74 2.09, Hf64 2.17", "Hf84": "O68 2.13, O83 2.13, O78 2.14, O81 2.15, O54 2.65, C101 2.49, C95 2.55, C100 2.56, C99 2.64, C96 2.67", "Ru94": "O82 2.02, O75 2.08, C116 2.12, C111 2.13, C115 2.13, C117 2.14, C112 2.20", "C95": "H102 1.08, C101 1.41, C96 1.42, Hf84 2.55", "C96": "C99 1.41, C95 1.42, C97 1.49, Hf84 2.67", "C99": "H108 1.08, C96 1.41, C100 1.41, Hf84 2.64", "C100": "H109 1.08, C99 1.41, C101 1.41, Hf84 2.56", "C101": "H110 1.08, C95 1.41, C100 1.41, Hf84 2.49"}, "bader_charges_e": {"O82": -1.27, "Hf84": 2.59, "Ru94": 0.76, "C95": -0.2, "C96": -0.1, "C99": -0.16, "C100": -0.18, "C101": -0.21}, "gap_eV": {"r²SCAN+rVV10": 1.97, "HSE06-D3(BJ)": 3.26}, "dipole_e_Å": 0.16}], "vibrations_at_its_top": {"method": "r²SCAN+rVV10, harmonic, with imaginary wavenumbers written as negative", "moving_atoms": "C14H18ORu", "zero_point_energy_less_the_reactants_eV": -0.05, "wavenumbers_per_cm": [3223, 3215, 3214, 3208, 3204, 3189, 3161, 3103, 3097, 3087, 3078, 3052, 3051, 3022, 3003, 3002, 2996, 2988, 1505, 1502, 1492, 1490, 1476, 1474, 1469, 1460, 1447, 1409, 1398, 1392, 1388, 1379, 1373, 1336, 1330, 1316, 1283, 1272, 1239, 1236, 1219, 1217, 1087, 1082, 1079, 1069, 1066, 1064, 1049, 1040, 1026, 991, 989, 985, 928, 908, 894, 889, 868, 853, 849, 832, 832, 824, 800, 786, 770, 750, 694, 633, 610, 600, 583, 573, 545, 500, 481, 460, 446, 427, 377, 359, 321, 273, 266, 249, 229, 187, 162, 153, 129, 111, 99, 91, 83, 67, 54, 51, 31, 20, 15, -120]}, "positions_Å": {"the saddle": "O54 0.50 6.83 13.95; Hf64 2.30 10.16 14.85; O68 3.05 8.13 14.27; Hf74 4.61 11.89 16.29; O78 0.89 4.93 15.84; O81 3.40 5.27 15.41; O82 3.09 10.62 16.66; O83 0.99 8.59 15.86; Hf84 2.05 6.79 15.42; Ru94 2.31 9.00 19.09; C95 3.22 7.74 17.57; C96 4.35 7.28 18.29; C97 5.71 7.91 18.28; C98 5.95 8.89 19.42; C99 3.95 6.10 18.99; C100 2.60 5.87 18.77; C101 2.07 6.92 17.96; H102 3.22 8.68 17.01; H103 6.45 7.11 18.32; H104 5.84 8.44 17.33; H105 5.22 9.70 19.38; H106 6.95 9.33 19.36; H107 5.84 8.39 20.39; H108 4.62 5.46 19.55; H109 2.03 5.02 19.13; H110 1.03 7.04 17.67; C111 1.12 8.91 20.80; C112 2.31 9.68 21.08; C113 3.34 9.37 22.12; C114 3.53 7.88 22.39; C115 2.32 10.81 20.21; C116 1.17 10.73 19.36; C117 0.41 9.58 19.75; H118 0.83 8.00 21.29; H119 4.29 9.82 21.81; H120 3.06 9.89 23.05; H121 3.76 7.35 21.47; H122 2.62 7.44 22.82; H123 4.34 7.72 23.11; H124 3.09 11.57 20.15; H125 0.95 11.38 18.53; H126 -0.51 9.24 19.28", "the products together on the surface": "Hf64 2.34 10.03 14.73; Hf74 4.63 12.06 16.17; O75 1.24 12.06 15.09; O82 2.91 10.97 16.60; Hf84 2.19 6.85 15.83; Ru94 1.34 12.11 17.16; C95 3.05 8.21 17.82; C96 1.80 7.76 18.31; C97 0.65 8.63 18.71; C98 -0.67 7.89 18.85; C99 1.87 6.36 18.41; C100 3.16 5.94 18.02; C101 3.89 7.09 17.64; H102 3.31 9.24 17.63; H103 0.56 9.43 17.97; H104 0.90 9.11 19.66; H105 -1.48 8.59 19.09; H106 -0.94 7.37 17.93; H107 -0.64 7.16 19.66; H108 1.07 5.73 18.76; H109 3.52 4.92 18.02; H110 4.92 7.10 17.30; C111 -0.07 11.92 18.74; C112 -0.38 13.14 18.07; C113 -1.70 13.54 17.50; C114 -2.31 14.74 18.22; C115 0.81 13.93 18.13; C116 1.81 13.23 18.89; C117 1.26 11.99 19.29; H118 -0.74 11.08 18.81; H119 -2.39 12.69 17.57; H120 -1.62 13.76 16.43; H121 -3.30 14.98 17.81; H122 -2.42 14.55 19.29; H123 -1.68 15.63 18.10; H124 0.90 14.93 17.73; H125 2.82 13.58 19.08; H126 1.77 11.21 19.84"}, "notes_on_the_results": {"doubts": ["Another proposed path, which might be lower, came to nothing in DFT. The path has a hump, at which no saddle was found."]}}], "rates": {"about": "Rates are by transition-state theory, from each named method's energies on r²SCAN+rVV10's structures, with a value for each temperature. The spread is the range of the methods' logarithms. rev-vdW-DF2 and optB88-vdW are close kin, so their agreement shows little. Gases are ideal, with their translation, rigid rotation, symmetry number and spin. Calculated vibrations are r²SCAN+rVV10's harmonic ones, of the whole molecule and of the surface's light atoms that it engages. A small imaginary one counts as real, and any under 50 cm⁻¹ is raised to that. Every site is taken to cover 0.2 nm², to match the calculated one, to ignore its neighbours and to trap each molecule that strikes it while it's empty. Desorption follows from that by detailed balance. “At once” marks a constant over kT/h, about 10¹³ s⁻¹, where this theory fails and no spread is given. A reaction's rate is how fast an unreacted site is converted for good, if that were its only reaction. A product can fall back until its by-product leaves, or until a further step uses it up, which is assumed to take a second. Only the time that a site spends unreacted is counted, so a rate can exceed that step's. The rate includes the wait for a molecule, so it can't exceed the collisions, and methods that all reach that limit may still differ on the barrier. Tunnelling, other conformers and a weakly bound molecule's free gliding are left out, so the spread isn't the whole error. These are single steps on an ideal face, and not rates of growth.", "celsius": [150, 250, 350, 450], "gas_pressure_Pa": 10, "log10_collisions_with_a_site_per_second": [4.2, 4.1, 4.1, 4.1], "the_whole_molecule": {"vibrations": "calculated", "entropy_of_adsorption_J_per_mol_K_at_250_C_and_1_bar": -185, "desorption": {"log10_prefactor_per_second_at_250_C": 17.6, "arrhenius_activation_energy_eV_at_250_C": {"r²SCAN+rVV10": 1.4, "rev-vdW-DF2": 1.13, "optB88-vdW": 1.39, "HSE06-D3(BJ)": 1.57, "ωB97M-V": 1.46}, "log10_rate_constant_per_second": {"r²SCAN+rVV10": [0.8, 4.0, 6.2, 7.7], "rev-vdW-DF2": [4.1, 6.7, 8.4, 9.6], "optB88-vdW": [0.9, 4.1, 6.3, 7.8], "HSE06-D3(BJ)": [-1.1, 2.4, 4.9, 6.6], "ωB97M-V": [0.1, 3.5, 5.7, 7.3], "spread": [5.2, 4.3, 3.5, 3.0]}}, "log10_share_of_sites_taken_if_it_did_not_react": {"r²SCAN+rVV10": [0.0, -0.3, -2.1, -3.7], "rev-vdW-DF2": [-0.3, -2.5, -4.3, -5.6], "optB88-vdW": [0.0, -0.3, -2.2, -3.7], "HSE06-D3(BJ)": [0.0, 0.0, -0.8, -2.5], "ωB97M-V": [0.0, -0.1, -1.6, -3.3], "spread": [0.3, 2.5, 3.5, 3.1]}}, "reactions": [{"equation": "Ru(EtCp)₂ → Ru(EtCp)* + EtCp*", "vibrations": "calculated", "over_its_transition_state_from_the_bound_molecule": {"log10_prefactor_per_second_at_250_C": 13.2, "arrhenius_activation_energy_eV_at_250_C": {"r²SCAN+rVV10": 2.4, "rev-vdW-DF2": 2.41, "optB88-vdW": 2.31, "HSE06-D3(BJ)": 2.48, "ωB97M-V": 2.62}, "log10_rate_constant_per_second": {"r²SCAN+rVV10": [-15.4, -9.9, -6.2, -3.5], "rev-vdW-DF2": [-15.5, -10.0, -6.3, -3.6], "optB88-vdW": [-14.3, -9.1, -5.5, -2.9], "HSE06-D3(BJ)": [-16.4, -10.7, -6.9, -4.1], "ωB97M-V": [-18.0, -12.0, -8.0, -5.0], "spread": [3.7, 2.9, 2.5, 2.1]}}, "log10_reverse_rate_constant_per_second": {"r²SCAN+rVV10": [-9.9, -5.2, -2.1, 0.2], "rev-vdW-DF2": [-7.2, -3.1, -0.3, 1.8], "optB88-vdW": [-8.1, -3.8, -0.9, 1.2], "HSE06-D3(BJ)": [-12.1, -7.1, -3.6, -1.1], "ωB97M-V": [-13.0, -7.8, -4.2, -1.6], "spread": [5.8, 4.7, 3.9, 3.4]}, "log10_chance_that_a_colliding_molecule_reacts_before_it_leaves": {"r²SCAN+rVV10": [-16.2, -14.0, -12.4, -11.7], "rev-vdW-DF2": [-19.6, -16.7, -14.9, -15.0], "optB88-vdW": [-15.2, -13.2, -11.8, -12.0], "HSE06-D3(BJ)": [-15.2, -13.2, -11.8, -10.7], "ωB97M-V": [-18.1, -15.5, -13.7, -12.4], "spread": [4.4, 3.5, 3.1, 4.3]}, "log10_rate_per_site_per_second": {"r²SCAN+rVV10": [-15.4, -10.2, -8.3, -7.6], "rev-vdW-DF2": [-15.8, -12.6, -10.8, -11.0], "optB88-vdW": [-14.3, -9.4, -7.7, -7.9], "HSE06-D3(BJ)": [-16.4, -10.8, -7.7, -6.7], "ωB97M-V": [-18.0, -12.1, -9.6, -8.3], "spread": [3.7, 3.2, 3.1, 4.3]}}]}, "notes_on_the_results": {"doubts": ["The bound molecule comes within 2.7 Å of its periodic image, so its energy includes that contact."]}, "run_times": ["placing of the adsorbate's starts, by geometry alone: 6 s on 4 vCPUs (AMD EPYC).", "relaxations with a learned potential, and not DFT, 2 runs (126 atoms): 1 to 44 s each on one shared H100.", "anneals by molecular dynamics, and relaxations with a learned potential, and not DFT, 2 runs (126 atoms): 32 to 49 s each on one shared H100.", "search for poses with the learned potential PET-MAD-S 1.6.0 and D3 (126 atoms): 1,497 s on 16 vCPUs (Intel Xeon).", "r²SCAN+rVV10 relaxation, with the learned potential PET-MAD choosing the steps, 12 runs (93 to 126 atoms): 67 to 422 s each on 16 vCPUs (AMD EPYC, Intel Xeon).", "r²SCAN+rVV10 single point, with a search for lower electronic states, 9 runs (93 to 126 atoms): 98 to 447 s each on 16 vCPUs (AMD EPYC, Intel Xeon).", "r²SCAN+rVV10 relaxation of a molecule in the DFT code, with the learned potential PET-MAD choosing the steps, 2 runs (33 atoms): 48 to 336 s each on 16 vCPUs (AMD EPYC).", "r²SCAN+rVV10 single point of a molecule in the DFT code, with a search for lower electronic states (33 atoms): 36 s on 16 vCPUs (AMD EPYC).", "search for the step's paths with the learned potential PET-MAD and D3(BJ) (126 atoms): 16,005 s on 16 vCPUs (Intel Xeon).", "first guesses at the step's saddles with the learned potential PET-MAD and D3(BJ) (126 atoms): 494 s on 16 vCPUs (AMD EPYC).", "searches for saddles and their ends with a learned potential, and not DFT, 3 runs (126 atoms): 17 to 527 s each on one shared H100.", "turning groups about their bonds, with no energies: 4 s on 4 vCPUs (AMD EPYC).", "checks of the proposed structures with the learned potential PET-MAD and D3(BJ) (126 atoms): 310 s on 8 vCPUs (Intel Xeon).", "r²SCAN+rVV10 search for saddles and their ends in the DFT code, with the learned potential PET-MAD choosing the steps (126 atoms): 10,329 s on 32 vCPUs (Intel Xeon).", "rev-vdW-DF2 single point, with a search for lower electronic states, 4 runs (93 to 126 atoms): 53 to 271 s each on 16 vCPUs (AMD EPYC, Intel Xeon).", "optB88-vdW single point, with a search for lower electronic states, 4 runs (93 to 126 atoms): 130 to 237 s each on 16 vCPUs (AMD EPYC, Intel Xeon).", "HSE06-D3(BJ) single point, with a search for lower electronic states, 4 runs (93 to 126 atoms): 621 to 2,670 s each on 16 vCPUs (AMD EPYC, Intel Xeon).", "ωB97M-V single point, with a search for lower electronic states, 4 runs (93 to 126 atoms): 2,058 to 7,892 s each on 16 vCPUs (AMD EPYC, Intel Xeon).", "rev-vdW-DF2 single point of a molecule in the DFT code, with a search for lower electronic states (33 atoms): 32 s on 16 vCPUs (AMD EPYC).", "optB88-vdW single point of a molecule in the DFT code, with a search for lower electronic states (33 atoms): 22 s on 16 vCPUs (AMD EPYC).", "HSE06-D3(BJ) single point of a molecule in the DFT code, with a search for lower electronic states (33 atoms): 10 s on one H200.", "ωB97M-V single point of a molecule in the DFT code, with a search for lower electronic states (33 atoms): 20 s on one H200.", "rev-vdW-DF2 single points on 3 structures in the DFT code, with a search for lower electronic states (126 atoms): 183 s on 16 vCPUs (AMD EPYC).", "optB88-vdW single points on 3 structures in the DFT code, with a search for lower electronic states (126 atoms): 444 s on 16 vCPUs (Intel Xeon).", "HSE06-D3(BJ) single points on 3 structures in the DFT code, with a search for lower electronic states (126 atoms): 5,046 s on 16 vCPUs (Intel Xeon).", "ωB97M-V single points on 3 structures in the DFT code, with a search for lower electronic states (126 atoms): 19,679 s on 16 vCPUs (Intel Xeon).", "r²SCAN+rVV10 force constants by finite differences in the DFT code, 16 runs (33 to 126 atoms): 83 to 4,577 s each on 16 vCPUs (AMD EPYC, Intel Xeon)."]}